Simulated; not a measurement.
{"formula": "TeF4", "space_group": "P2_12_12_1", "property": "orbital make-up of the electronic states", "method": {"name": "r²SCAN+rVV10, with Löwdin's projections of the states", "program": "our DFT code", "known_error": "In our tests on 61 crystals, our DFT code and VASP agreed within 0.05 eV on a centre and 1 point on a share nine times in ten, but another choice of orbitals often changes a share by 10 to 60% of itself, and typically moves a centre by 0.1 eV, or by 0.3 for an early metal's d and 0.7 for a metal's p."}, "notes": ["Our DFT code projects the states on free atoms' orbitals, made orthogonal by Löwdin's method, and our own script averages over energy, so counts and shares are approximate.", "A shell's centre is the mean energy of the middle 80% of its filled states, over all its element's atoms, and its marks are the means around their 10% and 90% points. Its count includes its share of the bonds, so a formally empty shell has one too.", "What a shell has below the lowest energy that is counted, as in the 2s bands of N, O and F, is left out, so its count can be short.", "Energies are from the valence-band top, and states are counted down to −12 eV, or −17 for Te 5s. A shell may have gaps between its marks, so its centre is a mean and needn't be a level. Weight in a distant band can pull a mark far out, and the centre too.", "The shares of the highest filled and the lowest empty state are means over any states that are degenerate with them. Those within 0.3 eV can differ, since a flatter band nearby can outweigh that state.", "The rest of the states lies in shells that aren't named, such as most elements' outer s, or in no orbital, as between the atoms.", "These states are calculated without spin–orbit coupling, which would split Te 5p.", "The remaining notes are on the crystal's structure and ground state.", "A crystal with this formula and space group has been made, but this one began from another, predicted structure, and needn't have the same arrangement of atoms.", "The gap of a halide in r²SCAN+rVV10 is typically 25 to 35% too narrow, by our tests.", "With spin–orbit coupling a gap in r²SCAN+rVV10 is usually too narrow, so it needn't be nearer the real one than the gap without."], "caution": "The crystal's structure or ground state is in some doubt; see the notes after the results.", "values": {"filled_shells": {"Te 5s": {"electrons_per_atom": 1.6, "centre_eV": -7.31, "lower_mark_eV": -10.1, "upper_mark_eV": -0.3}, "Te 5p": {"electrons_per_atom": 1.5, "centre_eV": -4.37, "lower_mark_eV": -5.7, "upper_mark_eV": -0.6}, "F 2p": {"electrons_per_atom": 5.6, "centre_eV": -2.89, "lower_mark_eV": -5.4, "upper_mark_eV": -1.4}}, "shares_within_0.3_eV_of_the_valence_band_top_percent": {"F 2p": 61, "Te 5s": 23, "Te 5p": 14, "the rest": 2}, "shares_within_0.3_eV_of_the_conduction_band_bottom_percent": {"Te 5p": 69, "F 2p": 20, "the rest": 10}, "shares_of_the_highest_filled_state_percent": {"F 2p": 60, "Te 5s": 24, "Te 5p": 15, "the rest": 2}, "shares_of_the_lowest_empty_state_percent": {"Te 5p": 69, "F 2p": 19, "the rest": 11}}, "structure": {"cell": {"a": 6.781, "b": 6.982, "c": 12.816}, "sites": [["Te", "4a", 0.1573, 0.0191, 0.468], ["Te", "4a", 0.1686, 0.5226, 0.294], ["F", "4a", 0.0824, 0.1273, 0.3097], ["F", "4a", 0.0692, 0.5312, 0.8324], ["F", "4a", 0.1855, 0.7215, 0.4339], ["F", "4a", 0.1047, 0.9836, 0.8979], ["F", "4a", 0.2145, 0.2858, 0.4909], ["F", "4a", 0.241, 0.2495, 0.7374], ["F", "4a", 0.192, 0.0337, 0.0885], ["F", "4a", 0.2228, 0.4018, 0.1658]], "relaxed_in": "r²SCAN+rVV10", "starting_structure": "a guess, made by putting other elements into another crystal's structure, and relaxing or resizing it with learned potentials"}, "ground_state": {"method": "r²SCAN+rVV10", "program": "our DFT code", "energy_above_hull_meV_per_atom": 24, "magnetic_order": "none"}, "notes_on_the_results": {"notes": ["The remaining notes are on the crystal's structure and ground state.", "The crystal's relaxation moved far from the starting structure.", "The crystal lies 24 meV per atom above another structure of this formula, a measured one (COD 1533107) in space group P2_12_12_1 too but with its atoms arranged differently.", "The ground state's band edges weren't searched for again with spin–orbit coupling, so its gap with that may be too wide."]}, "run_times": {"this_property": ["Our DFT code, r²SCAN+rVV10 single point with density of states (40 atoms, 48 k-points, 320-point k-mesh for the density of states): 91 s on 16 vCPUs (AMD EPYC)."]}}